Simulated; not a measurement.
{"formula": "K3YIn2O6", "space_group": "C2/m", "property": "relaxed structure and formation energy", "method": {"name": "r²SCAN", "program": "dft", "known_error": "On oxides and halides in our tests, it missed measured formation enthalpies by 0.07 eV per atom and volumes by 1% on average. Its competing phases and elements may have used any of our builds. Put on one zero, their energies agreed within 0.13 meV per atom in nine of ten, but about one magnetic run in fifty ended in another state."}, "notes": ["A learned potential took the relaxation's first steps, and DFT finished it. No distortion of lower symmetry was looked for, except any that an order of spins or orbitals brings, so the crystal may be unstable against one.", "The hull is built from a list of measured and predicted phases of these elements, in the same method. Most of those were relaxed by a learned potential and then loosely by DFT, which in a few left the potential's cell as it was.", "In our tests the cohesive energies of 22 transition metals missed by 0.4 eV per atom on average, and a compound carries its elements' errors in proportion.", "A label such as K1 counts that element's sites, in the structure's order.", "The formation energy is relative to bcc K, hcp Y (ferromagnetic in r²SCAN, unlike the real metal; the moments lower that metal by about 40 meV per Y atom), tetragonal In and O₂ molecules.", "Our list of phases has no other structure of this formula, so none was compared.", "The gap in r²SCAN is typically 20 to 30% too narrow, by our tests."], "values": {"formation_energy_eV_per_atom": -2.192, "energy_above_hull_meV_per_atom": 23, "cohesive_energy_eV_per_atom": 4.57, "band_gap_eV": 3.21, "gap_is_direct": false, "least_direct_gap_eV": 3.41, "density_g_per_cm3": 4.91, "volume_Å3_per_atom": 14.99, "magnetic_order": "none", "dimensions_of_bonding": 3, "is_polar": false, "nearest_neighbours_Å": {"In–O": 2.23, "Y–O": 2.29, "K–O": 2.69}, "neighbours": {"K1": "6 O (2 at 2.70 and 4 at 2.75 Å) [KO₆ octahedron, angles 75 to 105°]", "K2": "6 O (2 at 2.69, 2 at 2.75 and 2 at 2.76 Å) [KO₆ octahedron, angles 75 to 106°]", "Y": "6 O at 2.29 Å [YO₆ octahedron, angles 83 to 97°]", "In": "6 O (2 at 2.23 and 4 at 2.24 Å) [InO₆ octahedron, angles 83 to 96°]", "O1": "2 In at 2.24 Å, 1 Y at 2.29 Å and 3 K (1 at 2.70 and 2 at 2.76 Å)", "O2": "2 In at 2.23 and 2.24 Å, 1 Y at 2.29 Å and 3 K (1 at 2.69 and 2 at 2.75 Å)"}, "shortest_distances_of_other_pairs_Å": {"K–K": 3.33, "In–In": 3.35, "Y–In": 3.35, "K–In": 3.63, "K–Y": 3.64}, "lowest_mixture_of_other_formulas": [{"formula": "KInO2", "space_group": "R-3m", "share_of_atoms": 0.667, "formation_energy_eV_per_atom": -1.816, "structure_is_from": "the Materials Project"}, {"formula": "KYO2", "space_group": "R-3m", "share_of_atoms": 0.333, "formation_energy_eV_per_atom": -3.015, "structure_is_from": "the Materials Project"}], "energy_above_that_mixture_meV_per_atom": 23}, "structure": {"cell": {"a": 5.805, "b": 10.055, "c": 6.46, "beta": 107.4}, "sites": [["K", "2a", 0, 0, 0], ["K", "4g", 0, 0.331, 0], ["Y", "2d", 0, 0.5, 0.5], ["In", "4h", 0, 0.1666, 0.5], ["O", "4i", 0.2214, 0, 0.688], ["O", "8j", 0.233, 0.3295, 0.6874]], "relaxed_in": "r²SCAN", "before_relaxation": {"source": "a calculated one from the Alexandria database", "space_group": "C2/m", "cell": {"a": 5.886, "b": 10.195, "c": 6.536, "beta": 107.44}, "sites": [["K", "2a", 0, 0, 0], ["K", "4g", 0, 0.331, 0], ["Y", "2d", 0, 0.5, 0.5], ["In", "4h", 0, 0.1665, 0.5], ["O", "4i", 0.2228, 0, 0.6885], ["O", "8j", 0.2326, 0.33, 0.688]]}}, "notes_on_the_results": {"notes": ["Through its 6 O, Y shares edges with 6 In. Through its 6 O, In shares edges with 3 Y and 3 In. That count leaves out K.", "No moments survive from a start with parallel spins.", "The band gap is indirect, from a point near k = (0.64, 0, −0.03) to Γ. The least direct gap lies at Γ. Here k is in the reciprocal axes of the conventional cell."]}, "run_times": {"relaxation_and_ground_state": ["The learned potential PET-MAD, first guess at the structure, which DFT may not use (12 atoms): 10 s on 4 vCPUs (AMD EPYC).", "r²SCAN single point, 2 runs (12 atoms): 28 s (60 k-points, spin-polarised) and 37 s (245 k-points) on 4 vCPUs (Intel Xeon).", "r²SCAN relaxation (12 atoms, 60 k-points, 4 steps): 21 s on 4 vCPUs (Intel Xeon).", "r²SCAN single point with band energies (12 atoms, 60 k-points, bands at 119 k-points): 8 s on 16 vCPUs (Intel Xeon).", "r²SCAN single point with band energies, 2 runs (12 atoms, 60 k-points): 15 s (bands at 15 k-points) and 18 s (bands at 10 k-points) on 4 vCPUs (Intel Xeon).", "Together these used 11 vCPU-minutes."]}}